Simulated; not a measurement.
{"formula": "U4Tc7Si6", "space_group": "Im-3m", "property": "Bader charges", "method": {"name": "r²SCAN, with Bader's analysis of the density", "program": "our DFT code", "known_error": "In our tests on over 100 crystals, our DFT code's and VASP's mean charges of an element differed by 0.01 e in the median, and by about 0.3 e at most, in perchlorates, where our DFT code's match a calculation with all the electrons."}, "notes": ["A Bader charge is not an oxidation state: in a salt it's usually smaller, and in an alloy it also counts how the atoms share the space.", "Our own script averages the atoms' charges, and gives any maximum of the density on a bond between two like atoms of a non-metal or metalloid to those atoms.", "Electrons between the atoms, as in an electride, count as an atom's unless the density has a maximum there.", "The values leave out spin–orbit coupling.", "The remaining notes are on the crystal's structure and ground state.", "A partly filled 5f shell has several states in r²SCAN, and a calculation can end in one that is up to 0.1 eV per atom above the lowest, with another gap and another ranking of the magnetic orders. In our tests, r²SCAN's volumes for metals with moments on uranium ran from 4% too small to 7% too large.", "DFT can miss strong correlation in the 5f bands of uranium, so the real states at the Fermi level may be quite different.", "r²SCAN can give a metal moments that are too large, or that the real one lacks, and can choose the wrong order."], "caution": "The crystal's structure or ground state is in some doubt; see the notes after the results.", "values": {"mean_charges_e": {"U": 1.35, "Tc": -0.4, "Si": -0.43}, "mean_basin_volumes_Å3": {"U": 18.2, "Tc": 16.2, "Si": 14.9}}, "structure": {"cell": {"a": 8.198}, "sites": [["U", "8c", 0.25, 0.25, 0.25], ["Tc", "2a", 0, 0, 0], ["Tc", "12d", 0.25, 0, 0.5], ["Si", "12e", 0.3123, 0, 0]], "relaxed_in": "r²SCAN", "starting_structure": "a calculated one from the Materials Project"}, "ground_state": {"method": "r²SCAN", "program": "our DFT code", "energy_above_hull_meV_per_atom": 0, "magnetic_order": "ferromagnetic"}, "notes_on_the_results": {"notes": ["The remaining notes are on the crystal's structure and ground state.", "The ground state's moments on uranium are the spins alone, without the orbital moments that spin–orbit coupling brings. The real moments on uranium, and their order, may be quite different, and in many such metals they vanish.", "Spin–orbit coupling takes the ground state's density of states at the Fermi level from 0.49 to 0.72 per eV per atom. So large a change may come from a sharp peak, and is then unreliable.", "Spin–orbit coupling takes the ground state's largest spin moment from 0.98 to 0.58 μB."]}, "run_times": {"this_property": ["Our DFT code, r²SCAN single point with Bader charges (17 atoms, 8×8×8 k-mesh, spin-polarised): 47 s on 16 vCPUs (AMD EPYC)."]}}